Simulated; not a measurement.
{"material": "amorphous Ta₀.₉Si₀.₁O₂.₄₅ on SiGe", "family": "amorphous insulators on silicon, germanium and other cubic channels", "design": {"channel": "SiGe", "host": "Ta", "guest": "Si", "share": 0.1, "nitrogen": 0}, "what": "band alignment of amorphous Ta₀.₉Si₀.₁O₂.₄₅ and SiGe(001), as the mean of 10 stacks", "method": "A stack is periodic, with two abrupt interfaces on SiGe(001), and has no native oxide, interlayer, hydrogen or fixed charge. The insulator has just enough extra anions to take the electrons of the faces' cut bonds. The channel is an unstrained, ordered cell of eight atoms, and not a random alloy. The insulator was melted and quenched between the faces by the learned potential PET-MAD, with every mass set to 25 u, under restraints that keep the channel whole, its back bonds free of anions, the anions apart and the film unpolarised. Then r²SCAN relaxed it for up to about eight steps at one k-point, with the channel's inner planes held, and lined up the two sides by the potentials at their atoms. The insulator's edges are medians over 6 cells of the glass alone, which PET-MAD quenched and r²SCAN relaxed. They are from PBE0 with 1/ε∞ of exact exchange, in one snapshot of PET-MAD's zero-point and 300 K vibrations. The channel's edges are HSE06's at r²SCAN's lattice, with the valence edge raised as spin–orbit coupling raises r²SCAN's. The code is our DFT code, but for the channel's lattice and spin–orbit shift and the glass's ε∞, which are VASP's. The optical permittivity is from r²SCAN in VASP.", "check_against_measurements": {"summary": "This method failed its check, against internal photoemission from one group on 12 channels and photoemission from seven groups on silicon. Between channels, a change in the insulator's conduction edge over the channel's valence edge was 0.68 eV off (root mean square), where 0.5 was allowed and predicting no change gives 0.70. A change of insulator was 0.69 eV off for electrons, against 0.64, and 0.87 for holes, against 0.92. Without silica, both were about twice as far off as predicting no change. Against internal photoemission, the conduction edges of insulators other than silica lay 0.5 eV too low on silicon, on average, and 0.5 eV too high on germanium. Barriers for holes were 0.7 eV too high on average, and Al₂O₃'s and HfO₂'s on silicon 0.9 to 2.3 eV too high. Nine of the alloy channels weren't compared, SiGe among them. The channel's gap, which the barrier for electrons subtracts, is unchecked, as are the density, the permittivity and the bonds.", "properties": {}}, "caveats": ["The potential feels no long-range field, and it sets where the ions near the interface end up, and so the interface's dipole. Melting eight pairs again in r²SCAN moved their mean barriers by up to 0.7 eV, and the standard errors leave that out.", "A stack has a gap if r²SCAN gives it over 0.3 eV at its one k-point. The others are averaged in, and the mean is unsound if they are the majority.", "By our own rule, a cell is partly crystallised if its cations' strongest Bragg peak is over half a perfect crystal's. Glassy ones have 0.15 to 0.4 of it, and some lie between.", "The hybrid's gaps of these glasses can miss those of real films by about 2 eV either way. Silica's is 9.9 eV against a measured 8.9 (Afanas'ev and Stesmans, 2000)."], "percent_of_stacks_with_a_gap": 90.0, "channel_gap_ev": 0.881, "values": {"electron_barrier_ev": 1.037, "hole_barrier_ev": 3.871, "insulator_gap_ev": 5.788, "density_g_cm3": 6.318, "optical_permittivity": 3.67}, "standard_errors_of_sampling": {"electron_barrier_ev": 0.138, "hole_barrier_ev": 0.15, "insulator_gap_ev": 0.099, "density_g_cm3": 0.138, "optical_permittivity": 0.089}, "standard_deviation_between_stacks_ev": 0.419, "with_the_glass_edges_from": {"r2scan": {"electron_barrier_ev": 0.308, "hole_barrier_ev": 2.849}, "hse06": {"electron_barrier_ev": 0.687, "hole_barrier_ev": 3.541}, "dielectric_dependent_pbe0_at_rest": {"electron_barrier_ev": 1.109, "hole_barrier_ev": 4.073}}, "partly_crystallised_but_counted_with_the_rest": {"stacks": "0 of 10", "cells_of_the_glass": "0 of 6"}, "definitions": "The barrier for holes is the channel's valence edge less the insulator's, and that for electrons is the insulator's conduction edge less the channel's. By our own rule, the glass's valence edge passes over one filled level for every 20 anions, which in oxides usually puts it 0.2 to 0.7 eV under the highest, and with nitrogen can put it further. Its conduction edge passes over up to as many empty levels that are spread over fewer than ten atoms.", "run_times": ["r²SCAN and HSE06 on the channel's crystal in our DFT code (8 atoms): 40 s on 16 vCPUs (AMD EPYC).", "melt, quench and vibrations of the glass with PET-MAD, 6 runs (100 atoms): 1,555 to 1,980 s each on 4 vCPUs (AMD EPYC).", "r²SCAN relaxation of the glass in our DFT code, 6 runs (100 atoms): 198 to 371 s each on 16 vCPUs (AMD EPYC, Intel Xeon).", "levels of the glass in our DFT code, once with HSE06 and twice with dielectric-dependent PBE0, 6 runs (100 atoms): 230 to 503 s each on 16 vCPUs (AMD EPYC, Intel Xeon).", "melt and quench of the insulator on the channel with PET-MAD, 10 runs (218 atoms): 597 to 1,626 s each on 16 vCPUs (AMD EPYC, Intel Xeon).", "r²SCAN relaxation of the stack in our DFT code, 10 runs (218 atoms): 167 to 745 s each on 16 vCPUs (AMD EPYC, Intel Xeon)."]}